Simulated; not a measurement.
{"formula": "Co2Pt3", "space_group": "I4/mmm", "property": "magnetic moments under pressure", "method": {"name": "r²SCAN, from cells of slightly less and more volume with the shape and atoms relaxed, at 0 K", "program": "dft", "known_error": "In our tests of r²SCAN on three strongly magnetic metals, the net moment's fall with pressure was within 12% of the measured one in two of them, but three times too small in YFe₂, and in 29 crystals whose d ln m/d ln V was 1 or more, another meta-GGA found no magnetic order in half, and typically differed by a factor of two in the rest."}, "notes": ["The values leave out spin–orbit coupling.", "The remaining notes are on the crystal's structure and ground state.", "r²SCAN puts the magnetic metals Cr, Fe and Co too low in energy beside many of their compounds, so one that has been made can seem unstable, most of all where that element is among its competing phases.", "r²SCAN can give a metal moments that are too large, or that the real one lacks, and can choose the wrong order."], "structure": {"cell": {"a": 2.699, "c": 18.881}, "sites": [["Co", "4e", 0, 0, 0.4016], ["Pt", "2a", 0, 0, 0], ["Pt", "4e", 0, 0, 0.1936]], "relaxed_in": "r²SCAN", "starting_structure": "a calculated one from the Alexandria database"}, "values": {"log_moment_slope_with_log_volume": 0.27, "hydrostatic_bulk_modulus_GPa": 234}, "ground_state": {"method": "r²SCAN", "program": "dft", "energy_above_hull_meV_per_atom": 1, "magnetic_order": "ferromagnetic"}, "notes_on_the_results": {"notes": ["With 2% less and more volume (steps of 0.02 in ln V), and the shape and atoms relaxed, in the same magnetic order, the pressure changes by +4.93 and −4.44 GPa, which is a bulk modulus of 234 GPa. Each 1% of volume changes a by 0.29% and c by 0.41%.", "The integral of the spin density's size, which is 1.17 μB per atom, changes by −0.57% when squeezed and by +0.50% when stretched, so d ln m/d ln V is 0.27. The net moment changes by −0.022 and +0.019 μB per formula unit."]}, "run_times": {"this_property": ["r²SCAN relaxation in a fixed cell, 7 runs (5 atoms, 1,323 k-points, spin-polarised): from 8 s (1 step) to 15 s (3 steps) on 16 vCPUs (AMD EPYC), summing to 82 s."]}}